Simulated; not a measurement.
{"formula": "C2H4BrN3", "space_group": "P2_1/c", "property": "band gap under pressure", "method": {"name": "r²SCAN+rVV10, from cells of slightly less and more volume with the shape and atoms relaxed, at 0 K", "program": "dft", "known_error": "In our tests of r²SCAN on nine mostly stiff crystals without moments, the gap's dE/d ln V was on average 1.0 eV from the measured one and its dE/dP 7 meV per GPa, though a soft crystal's error per GPa can be many times that."}, "notes": ["Its molecules, chains or layers are only weakly bound to one another, so the modulus, and any slope per GPa, is rough.", "The remaining notes are on the crystal's structure and ground state.", "In a crystal of molecules, the gap in r²SCAN+rVV10 was typically 35 to 45% narrower than by G₀W₀ in our tests."], "caution": "Some of these results are doubtful; see the notes after them.", "values": {"gap_slope_with_pressure_meV_per_GPa": 41.1, "gap_slope_with_log_volume_eV": -0.6, "least_direct_gap_slope_with_log_volume_eV": -0.64, "hydrostatic_bulk_modulus_GPa": 14.6}, "structure": {"cell": {"a": 4.832, "b": 10.167, "c": 9.741, "beta": 104.56}, "sites": [["C", "4e", 0.0112, 0.176, 0.117], ["C", "4e", 0.1647, 0.6485, -0.0022], ["H", "4e", 0.0615, 0.0971, 0.1928], ["H", "4e", 0.2633, 0.1377, 0.9712], ["H", "4e", 0.2862, 0.7042, 0.8113], ["H", "4e", 0.2908, 0.5609, 0.0285], ["N", "4e", 0.0161, 0.1946, 0.4345], ["N", "4e", 0.1233, 0.196, 0.0087], ["N", "4e", 0.1737, 0.7261, 0.8857], ["Br", "4e", 0.4647, 0.063, 0.7955]], "relaxed_in": "r²SCAN+rVV10", "starting_structure": "a measured one from the Crystallography Open Database"}, "ground_state": {"method": "r²SCAN+rVV10", "program": "dft", "energy_above_hull_meV_per_atom": 216, "band_gap_eV": 4.32, "magnetic_order": "none"}, "notes_on_the_results": {"notes": ["With 2% less and more volume (steps of 0.02 in ln V), and the shape and atoms relaxed, the pressure changes by +0.31 and −0.27 GPa, which is a bulk modulus of 14.6 GPa. Each 1% of volume changes a by 0.30%, b by 0.36% and c by 0.21%, and the angles too.", "The r²SCAN+rVV10 gap changes by +11 meV when squeezed and by −13 meV when stretched, so dE/d ln V is −0.60 eV and dE/dP is 41.1 meV per GPa.", "The least direct gap changes by +12 meV when squeezed and by −14 meV when stretched, so its dE/d ln V is −0.64 eV and its dE/dP is 44.1 meV per GPa.", "A slope of under 1 eV in the volume is within the method's error, so even its sign is unsure.", "The remaining notes are on the crystal's structure and ground state.", "Its volume ends 5% smaller than in the measured structure from which it began. The calculation leaves out thermal and zero-point expansion."]}, "run_times": {"this_property": ["r²SCAN+rVV10 relaxation in a fixed cell, 9 runs (40 atoms, 84 k-points): from 21 s (4 steps) to 68 s (8 steps) on 16 vCPUs (Intel Xeon), summing to 6.1 min.", "r²SCAN+rVV10 single point with band energies, 3 runs (40 atoms, 24 k-points): from 17 s (bands at 71 k-points) to 23 s (bands at 36 k-points) on 16 vCPUs (Intel Xeon), summing to 59 s.", "Together these used 1.9 vCPU-hours."]}}